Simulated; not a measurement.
{"formula": "CaUP2", "space_group": "R-3m", "property": "relaxed structure and formation energy", "method": {"name": "r²SCAN", "program": "dft", "known_error": "On compounds of Pa to Cm in our tests, with or without rVV10, it missed over 50 measured formation enthalpies by 0.07 to 0.08 eV per atom and 147 volumes by 2.2% on average. Its competing phases and elements may have used any of our builds. Put on one zero, their energies agreed within 0.13 meV per atom in nine of ten, but about one magnetic run in fifty ended in another state."}, "notes": ["A learned potential took the relaxation's first steps, and DFT finished it. No distortion of lower symmetry was looked for, except any that an order of spins or orbitals brings, so the crystal may be unstable against one.", "The values with spin–orbit coupling rest on a further run, with no atom moved and the spins started along c. All the others leave it out. With Pa to Cm we haven't tested the coupling's effect on the formation energy against measurement, and it can differ much between functionals and between programs.", "The hull is built from a list of measured and predicted phases of these elements, in the same method. Most of those were relaxed by a learned potential and then loosely by DFT, which in a few left the potential's cell as it was.", "In our tests the cohesive energies of Th to Cm missed by up to 1 eV per atom.", "The states at the Fermi level are averaged over about 0.1 eV.", "The formation energy is relative to fcc Ca, α-U and black P (measured enthalpies usually start from red P or else from white P, which lies higher).", "Our list of phases has no other structure of this formula, so none was compared.", "A partly filled 5f shell has several states in r²SCAN, and a calculation can end in one that is up to 0.1 eV per atom above the lowest, with another gap and another ranking of the magnetic orders. In our tests, r²SCAN's volumes for metals with moments on uranium ran from 4% too small to 7% too large.", "The moments on uranium are the spins alone, without the orbital moment, which opposes the spin and is usually as large or larger. The real moments on uranium, and their order, may be quite different, and in many such metals they vanish.", "Uranium has no stable isotope, so this crystal is radioactive.", "DFT can miss strong correlation in the 5f bands of uranium, so the real states at the Fermi level may be quite different.", "r²SCAN can give a metal moments that are too large, or that the real one lacks, and can choose the wrong order."], "caution": "Some of these results are doubtful; see the notes after them.", "values": {"formation_energy_eV_per_atom": -1.363, "energy_above_hull_meV_per_atom": 0, "cohesive_energy_eV_per_atom": 4.94, "band_gap_eV": 0.0, "states_at_fermi_level_per_eV_per_atom": 0.56, "unenhanced_sommerfeld_coefficient_mJ_per_K2_per_mol_of_atoms": 1.32, "density_g_per_cm3": 5.86, "volume_Å3_per_atom": 24.09, "magnetic_order": "antiferromagnetic", "kind_of_order_is_decided_in_this_method": false, "net_moment_μB_per_formula_unit": 0.0, "formation_energy_with_spin_orbit_eV_per_atom": -1.375, "band_gap_with_spin_orbit_eV": 0.0, "states_at_fermi_level_with_spin_orbit_per_eV_per_atom": 0.66, "dimensions_of_bonding": 3, "is_polar": false, "nearest_neighbours_Å": {"U–P": 2.81, "Ca–P": 2.97}, "neighbours": {"Ca": "6 P at 2.97 Å [CaP₆ octahedron]", "U": "6 P at 2.81 Å [UP₆ octahedron, angles 87 to 93°]", "P": "3 U at 2.81 Å and 3 Ca at 2.97 Å"}, "lowest_mixture_of_other_formulas": [{"formula": "Ca2UP3", "space_group": "C2/m", "share_of_atoms": 0.6, "formation_energy_eV_per_atom": -1.368, "structure_is_from": "Alexandria"}, {"formula": "CaU3P4", "space_group": "Cmmm", "share_of_atoms": 0.4, "formation_energy_eV_per_atom": -1.352, "structure_is_from": "Alexandria"}], "energy_above_that_mixture_meV_per_atom": -1}, "structure": {"cell": {"a": 4.09, "c": 19.961}, "sites": [["Ca", "3a", 0, 0, 0], ["U", "3b", 0, 0, 0.5], ["P", "6c", 0, 0, 0.2434]], "relaxed_in": "r²SCAN", "before_relaxation": {"source": "a calculated one from the Alexandria database", "left_out_as_compressed": true, "compared_with": "the relaxed cell, which is over 3% larger"}}, "notes_on_the_results": {"notes": ["Through its 6 P, Ca shares edges with 6 Ca and 6 U, and corners with 6 U. Through its 6 P, U shares edges with 6 Ca and 6 U, and corners with 6 Ca.", "The relaxed crystal is itself among the listed phases, one from Alexandria.", "The magnetic order is undecided, since the lowest states are too close to rank with confidence.", "Against the structure on which the magnetic orders were first compared, the lowest one's relaxation strains the crystal by up to 1.6%."]}, "run_times": {"relaxation_and_ground_state": ["The learned potential PET-OMat, first guess at the structure, which DFT may not use (4 atoms): 15 s on 4 vCPUs (AMD EPYC).", "r²SCAN single point, 7 runs: from 4 s (4 atoms, 392 k-points, light settings) to 13 s (4 atoms, 1,024 k-points, spin-polarised, light settings) on 4 vCPUs (Intel Xeon), summing to 51 s.", "r²SCAN single point, 8 runs (spin-polarised): from 9 s (8 atoms, 196 k-points, light settings) to 2.8 min (16 atoms, 800 k-points) on 16 vCPUs (Intel Xeon), summing to 6.7 min.", "r²SCAN relaxation, 6 runs (spin-polarised): from 30 s (4 atoms, 500 k-points, 6 steps) to 4.3 min (16 atoms, 120 k-points, 5 steps) on 16 vCPUs (Intel Xeon), summing to 14 min.", "r²SCAN single point (16 atoms, 800 k-points, spin-polarised): 11 min on 16 vCPUs (Intel Xeon).", "r²SCAN single point with band energies (8 atoms, 1,600 k-points, bands at 282 k-points, spin-polarised): 66 s on 16 vCPUs (Intel Xeon).", "r²SCAN single point with density of states (8 atoms, 96 k-points, 768-point k-mesh for the density of states, spin-polarised): 13 s on 16 vCPUs (Intel Xeon).", "r²SCAN+SOC single point with density of states (8 atoms, 96 k-points, 768-point k-mesh for the density of states): 87 s on 16 vCPUs (Intel Xeon).", "Together these used 9.1 vCPU-hours."]}}